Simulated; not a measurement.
{"formula": "CaSn2Se3", "space_group": "Immm", "property": "relaxed structure and formation energy", "method": {"name": "r²SCAN+rVV10", "program": "dft"}, "notes": ["A learned potential took the relaxation's first steps, and DFT finished it. No distortion of lower symmetry was looked for, except any that an order of spins or orbitals brings, so the crystal may be unstable against one.", "The values with spin–orbit coupling rest on a further run, with no atom moved. All the others leave it out.", "The hull is built from a list of measured and predicted phases of these elements, in the same method. Most of those were relaxed by a learned potential and then loosely by DFT, which in a few left the potential's cell as it was.", "A label such as Se1 counts that element's sites, in the structure's order.", "The formation energy is relative to fcc Ca, grey Sn and trigonal Se.", "Our list of phases has no other structure of this formula, so none was compared."], "caution": "Some of these results are doubtful; see the notes after them.", "values": {"formation_energy_eV_per_atom": -1.044, "energy_above_hull_meV_per_atom": 54, "cohesive_energy_eV_per_atom": 3.92, "band_gap_eV": 0.58, "gap_is_direct": false, "least_direct_gap_eV": 0.78, "density_g_per_cm3": 5.32, "volume_Å3_per_atom": 26.78, "magnetic_order": "none", "formation_energy_with_spin_orbit_eV_per_atom": -1.035, "band_gap_with_spin_orbit_eV": 0.53, "least_direct_gap_with_spin_orbit_eV": 0.63, "dimensions_of_bonding": 3, "is_polar": false, "nearest_neighbours_Å": {"Ca–Se": 2.96, "Sn–Se": 2.98}, "neighbours": {"Ca": "6 Se (4 at 2.96 and 2 at 2.98 Å) [CaSe₆ octahedron]", "Sn": "6 Se (2 at 2.98, 2 at 2.99 and 2 at 3.04 Å) [SnSe₆ octahedron]", "Se1": "2 Ca at 2.98 Å and 4 Sn at 2.99 Å", "Se2": "2 Ca at 2.96 Å and 4 Sn (2 at 2.98 and 2 at 3.04 Å)"}, "lowest_mixture_of_other_formulas": [{"formula": "SnSe", "space_group": "Pnma", "share_of_atoms": 0.667, "formation_energy_eV_per_atom": -0.478, "structure_is_from": "the Materials Project"}, {"formula": "CaSe", "space_group": "Fm-3m", "share_of_atoms": 0.333, "formation_energy_eV_per_atom": -2.337, "structure_is_from": "the Materials Project"}], "energy_above_that_mixture_meV_per_atom": 54}, "structure": {"cell": {"a": 4.226, "b": 5.968, "c": 12.741}, "sites": [["Ca", "2a", 0, 0, 0], ["Sn", "4i", 0, 0, 0.3342], ["Se", "2d", 0.5, 0, 0.5], ["Se", "4j", 0.5, 0, 0.1629]], "relaxed_in": "r²SCAN+rVV10", "before_relaxation": {"source": "a calculated one from the Alexandria database", "space_group": "Immm", "cell": {"a": 4.275, "b": 6.02, "c": 12.877}, "sites": [["Ca", "2a", 0, 0, 0], ["Sn", "4i", 0, 0, 0.3344], ["Se", "2d", 0.5, 0, 0.5], ["Se", "4j", 0.5, 0, 0.1625]]}}, "notes_on_the_results": {"notes": ["With a gap as narrow as this crystal's, r²SCAN+rVV10 can put the wrong valley lowest, as it does in Ge.", "Through its 6 Se, Ca shares edges with 2 Ca and 10 Sn, and corners with 2 Ca (Ca–Se–Ca 180°) and 4 Sn. Through its 6 Se, Sn shares edges with 5 Ca and 7 Sn, and corners with 2 Ca and 4 Sn (Sn–Se–Sn 179 to 180°).", "No moments survive from a start with parallel spins.", "The band gap is indirect, from a point near k = (0, 0.56, 0) to the zone-boundary point k = (0.5, 0.5, 0). The least direct gap lies at a point near k = (0, 0.56, 0.11). Here k is in the reciprocal axes of the conventional cell.", "At its size, the gap in r²SCAN+rVV10 is typically 20 to 40% too narrow, by our tests, and can be under half the real one."], "on_the_method": {"known_error": "On compounds with a large volume per atom in our tests, it missed measured formation enthalpies by 0.06 eV per atom and volumes by 1.7% on average. Its competing phases and elements may have used any of our builds. Put on one zero, their energies agreed within 0.13 meV per atom in nine of ten, but about one magnetic run in fifty ended in another state."}}, "run_times": {"relaxation_and_ground_state": ["The learned potential PET-MAD, first guess at the structure, which DFT may not use (6 atoms): 13 s on 4 vCPUs (AMD EPYC).", "r²SCAN+rVV10 single point, 2 runs (6 atoms, 72 k-points): 8 s (spin-polarised) and 8 s on 4 vCPUs (AMD EPYC).", "r²SCAN+rVV10 relaxation, 2 runs (6 atoms): 13 s (135 k-points, 5 steps) and 14 s (72 k-points, 6 steps) on 4 vCPUs (AMD EPYC).", "r²SCAN+rVV10 relaxation (6 atoms, 243 k-points, 5 steps): 8 s on 16 vCPUs (AMD EPYC).", "r²SCAN+rVV10 single point with band energies (6 atoms, 144 k-points, bands at 138 k-points): 8 s on 16 vCPUs (AMD EPYC).", "r²SCAN+rVV10 single point with band energies, 4 runs (6 atoms, 144 k-points): from 7 s (bands at 10 k-points) to 12 s (bands at 41 k-points) on 4 vCPUs (AMD EPYC), summing to 38 s.", "r²SCAN+rVV10+SOC single point with band energies (6 atoms, 72 k-points, bands at 11 k-points): 6 s on 16 vCPUs (AMD EPYC).", "Together these used 12 vCPU-minutes."]}}